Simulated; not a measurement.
{"formula": "C8H12FeKN8", "space_group": "C2/c", "property": "band gap", "method": {"name": "HSE06, without phonons or spin–orbit coupling", "program": "dft", "known_error": "In our tests on 44 magnetic insulators of 3d metals, HSE06 missed the measured gap, mostly an edge of absorption, by 0.7 eV on average, and was usually too wide."}, "notes": ["HSE06 can open a false gap in a magnetic chalcogenide, pnictide or intermetallic compound of V, Cr, Fe, Co or Ni that is really a metal, or make a real gap far too wide: in one of our tests three times the measured one.", "Excitations within a partly filled d shell can absorb light far below this gap.", "Coordinates of k are in the reciprocal axes of the conventional cell.", "The remaining notes are on the crystal's structure and ground state.", "r²SCAN+rVV10 can choose the wrong magnetic order, or give one to a crystal that really has none."], "caution": "The crystal's structure or ground state is in some doubt; see the notes after the results.", "values": {"band_gap_eV": 3.08, "gap_type": "direct", "valence_top_at": "zone-boundary point k = (1, 0, 0)", "conduction_bottom_at": "zone-boundary point k = (1, 0, 0)", "least_direct_gap_eV": 3.08}, "structure": {"cell": {"a": 13.41, "b": 7.689, "c": 13.509, "beta": 108.28}, "sites": [["K", "4e", 0, 0.2049, 0.25], ["Fe", "4c", 0.25, 0.25, 0], ["C", "8f", 0.0869, 0.3748, 0.6447], ["C", "8f", 0.1294, 0.2, 0.0417], ["C", "8f", 0.1959, 0.1208, 0.8738], ["C", "8f", 0.1902, 0.4646, 0.9368], ["N", "8f", 0.0552, 0.171, 0.0661], ["N", "8f", 0.1348, 0.2265, 0.6064], ["N", "8f", 0.1648, 0.0395, 0.7975], ["N", "8f", 0.1549, 0.4033, 0.3996], ["H", "8f", 0.0147, 0.3297, 0.6568], ["H", "8f", 0.0836, 0.1823, 0.5368], ["H", "8f", 0.0695, 0.4778, 0.5867], ["H", "8f", 0.1494, 0.1271, 0.6607], ["H", "8f", 0.1417, 0.4211, 0.7175], ["H", "8f", 0.2045, 0.2588, 0.5952]], "relaxed_in": "r²SCAN+rVV10", "starting_structure": "a measured one from the Crystallography Open Database"}, "ground_state": {"method": "r²SCAN+rVV10", "program": "dft", "energy_above_hull_meV_per_atom": 181, "band_gap_eV": 0.91, "magnetic_order": "ferromagnetic", "kind_of_order_is_decided_in_this_method": false}, "notes_on_the_results": {"notes": ["Both edges belong to the minority spin.", "The remaining notes are on the crystal's structure and ground state.", "Its volume ends 6% smaller than in the measured structure from which it began.", "The magnetic order is undecided, since the lowest states are too close to rank with confidence. The spins lie 7.7 Å or more apart and hardly couple, so they would be paramagnetic at all but the lowest temperatures."]}, "run_times": {"this_property": ["HSE06 single point with band energies (60 atoms, 15 k-points, bands at 5 k-points, spin-polarised): 91 s on 32 vCPUs (AMD EPYC)."]}}